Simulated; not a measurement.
{"formula": "Zr3Nb2Ge3", "space_group": "P6_3/mcm", "property": "relaxed structure and formation energy", "method": {"name": "r²SCAN", "program": "dft", "known_error": "On alloys and other crystals with few anions or none in our tests, it missed measured formation enthalpies by 0.05 eV per atom and volumes by 1.5% on average. Its competing phases and elements may have used any of our builds. Put on one zero, their energies agreed within 0.13 meV per atom in nine of ten, but about one magnetic run in fifty ended in another state."}, "notes": ["A learned potential took the relaxation's first steps, and DFT finished it. No distortion of lower symmetry was looked for, except any that an order of spins or orbitals brings, so the crystal may be unstable against one.", "The hull is built from a list of measured and predicted phases of these elements, in the same method. Most of those were relaxed by a learned potential and then loosely by DFT, which in a few left the potential's cell as it was.", "In our tests the cohesive energies of 22 transition metals missed by 0.4 eV per atom on average, and a compound carries its elements' errors in proportion.", "The states at the Fermi level are averaged over about 0.1 eV.", "The formation energy is relative to ω-Zr (lower in r²SCAN than its usual form), bcc Nb and diamond Ge.", "Our list of phases has no other structure of this formula, so none was compared."], "structure": {"cell": {"a": 7.944, "c": 5.446}, "sites": [["Zr", "6g", 0.257, 0, 0.25], ["Nb", "4d", "1/3", "2/3", 0], ["Ge", "6g", 0.6096, 0, 0.25]], "relaxed_in": "r²SCAN", "before_relaxation": {"source": "a calculated one from the Alexandria database", "space_group": "P6_3/mcm", "cell": {"a": 7.973, "c": 5.471}, "sites": [["Zr", "6g", 0.2552, 0, 0.25], ["Nb", "4d", "1/3", "2/3", 0], ["Ge", "6g", 0.6083, 0, 0.25]]}}, "values": {"formation_energy_eV_per_atom": -0.804, "energy_above_hull_meV_per_atom": 19, "cohesive_energy_eV_per_atom": 6.0, "band_gap_eV": 0.0, "states_at_fermi_level_per_eV_per_atom": 0.56, "unenhanced_sommerfeld_coefficient_mJ_per_K2_per_mol_of_atoms": 1.33, "density_g_per_cm3": 7.56, "volume_Å3_per_atom": 18.6, "magnetic_order": "none", "dimensions_of_bonding": 3, "is_polar": false, "nearest_neighbours_Å": {"Nb–Nb": 2.72, "Zr–Ge": 2.73}, "neighbours": {"Zr": "5 Ge (2 at 2.73, 1 at 2.80 and 2 at 2.92 Å), 4 Nb at 3.29 Å and 6 Zr (4 at 3.40 and 2 at 3.54 Å)", "Nb": "2 Nb at 2.72 Å, 6 Ge at 2.81 Å and 6 Zr at 3.29 Å", "Ge": "5 Zr (2 at 2.73, 1 at 2.80 and 2 at 2.92 Å) and 4 Nb at 2.81 Å"}, "shortest_distances_of_other_pairs_Å": {"Ge–Ge": 3.23}, "lowest_mixture_of_other_formulas": [{"formula": "ZrNbGe", "space_group": "I4/mmm", "share_of_atoms": 0.625, "formation_energy_eV_per_atom": -0.777, "structure_is_by_analogy": true}, {"formula": "Zr4NbGe4", "space_group": "P4_12_12", "share_of_atoms": 0.375, "formation_energy_eV_per_atom": -0.9, "structure_is_by_analogy": true}], "energy_above_that_mixture_meV_per_atom": 19}, "notes_on_the_results": {"notes": ["The relaxed crystal is itself among the listed phases, one from Alexandria.", "No lower state came from starting with parallel or opposed spins."]}, "run_times": {"relaxation_and_ground_state": ["The learned potential PET-MAD, first guess at the structure, which DFT may not use (16 atoms): 11 s on 4 vCPUs (Intel Xeon).", "r²SCAN single point, 13 runs: from 7 s (16 atoms, 175 k-points, light settings) to 2.0 min (32 atoms, 126 k-points, spin-polarised, light settings) on 4 vCPUs, summing to 6.9 min.", "r²SCAN relaxation (16 atoms, 175 k-points, 4 steps): 17 s on 4 vCPUs (Intel Xeon 6975P-C).", "r²SCAN single point with band energies (16 atoms, 175 k-points, bands at 96 k-points): 3.0 min on 4 vCPUs (AMD EPYC 7R43).", "Together these used 41 vCPU-minutes."]}}